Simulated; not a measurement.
{"formula": "Gd2O2(SeO4)", "space_group": "I-42m", "property": "magnetic ground state among collinear orders", "method": {"name": "r²SCAN", "program": "dft", "known_error": "On compounds whose moments are Gd's in our tests, it told rightly whether a magnet has a net moment or is an antiferromagnet in 74 of 88, and gave a net moment to 14 of the 68 antiferromagnets. Its competing phases and elements may have used any of our builds. Put on one zero, their energies agreed within 0.13 meV per atom in nine of ten, but about one magnetic run in fifty ended in another state."}, "notes": ["The moments are spins alone, and a site's is that within a sphere whose radius is about 0.4 of its atom's shortest bond.", "The gap in r²SCAN is typically 20 to 30% too narrow, by our tests."], "caution": "Some of these results are doubtful; see the notes after them.", "structure": {"cell": {"a": 4.084, "c": 15.123}, "sites": [["Gd", "4e", 0, 0, 0.3208], ["Se", "2a", 0, 0, 0], ["O", "4d", 0, 0.5, 0.25], ["O", "8i", 0.2242, 0.2242, 0.066]], "relaxed_in": "r²SCAN", "starting_structure": "a calculated one, made by putting other elements into a structure from the Materials Project or the Crystallography Open Database and relaxing it with the learned potential PET-OMat"}, "values": {"magnetic_order": "antiferromagnetic", "kind_of_order_is_decided_in_this_method": true, "net_moment_μB_per_formula_unit": 0.0, "site_moments_μB": {"Gd": [6.86, -6.86]}, "list_of_orders": [{"order": "spins opposed in all of the Gd–Gd pairs at 3.60 Å, none at 4.08 Å and none at 5.42 Å", "energy_meV_per_magnetic_atom": -4.4}, {"order": "the ground state's order (spins opposed in all of the Gd–Gd pairs at 3.60 Å, none at 4.08 Å and all at 5.42 Å)", "energy_meV_per_magnetic_atom": -4.4}, {"order": "spins opposed in half of the Gd–Gd pairs at 3.60 Å, all at 4.08 Å and all at 5.42 Å", "energy_meV_per_magnetic_atom": -2.9}, {"order": "spins opposed in half of the Gd–Gd pairs at 3.60 Å, all at 4.08 Å and none at 5.42 Å", "energy_meV_per_magnetic_atom": -2.9}, {"order": "parallel spins", "energy_meV_per_magnetic_atom": 0}]}, "ground_state": {"method": "r²SCAN", "program": "dft", "energy_above_hull_meV_per_atom": 71}, "notes_on_the_results": {"notes": ["By their coarse meshes of k-points, the list's energies can be several meV off.", "The crystal lies 71 meV per atom above another structure of this formula, one built by analogy with a form of La₂SO₆, in space group C2/c.", "Spins are opposed in all of the Gd–Gd pairs at 3.60 Å and in none at 4.08 Å. The spins form alternating (001) layers, 2.1 to 5.4 Å apart.", "This is the lowest state found from eight collinear starts. The list's distances and energies, per Gd, are from rougher runs with fewer k-points, on the structure relaxed from parallel spins. With the full k-points, and relaxed only where that promised a gain, this state lies 4.4 meV per Gd below parallel spins. Relaxing this order promised next to no gain, so its structure is the one to which the parallel start relaxed. The list leaves out further states, from −2.6 up."]}}